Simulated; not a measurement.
{"film": "amorphous In–Ga–Zn oxide (In:Ga:Zn = 3:1:1)", "defect": "one added H", "method": "Plane-wave PAW DFT in VASP 6.6.1, with the potentials In_d, Ga_d_GW, Zn, O and H, at 450 eV, in a periodic amorphous cell of about 72 metal atoms, made self-consistent at the one k-point (¼, ¼, ¼). Each run begins with a rough one in PBEsol, which in a charged cell gives a BRMIX warning, as it starts from neutral atoms. Every run is a single point at a structure that r²SCAN relaxed in our DFT code, in a cell that a learned potential had quenched. A defect's structure is a minimum from a search about one site. It needn't be the lowest there, nor its charge the stable one. The cell has one defect for about 100 O, and a uniform background cancels any charge. Its O are matched to the perfect film's by the least movement, which also names any vacant site, and a distance from the defect is from the nearest of that site and its H. r²SCAN and LAK are meta-GGAs, and HSE06 is a screened hybrid. A quadrupole coupling, as NMR sees it, is C_Q = eQV_zz/h, where V_zz is the largest principal value in size of the electric field gradient at the nucleus, with the atoms at rest and no spin. η is that tensor's asymmetry, from 0 to 1, and near 1 the sign of C_Q means little. Q is 2.85783 for ²H, −25.58 for ¹⁷O, 772 for ¹¹⁵In, 107 for ⁷¹Ga and 122 for ⁶⁷Zn, in mb (Pyykkö, Mol. Phys. 116, 1328, 2018), the last good to 8%. The cores are frozen, so their polarisation is left out. The atoms described are any H, any hydroxyl's O, the nearest metal to any H on metal and, where electrons are trapped, the nearby metal or pair of metals whose spheres gain most s electrons in r²SCAN. Beside an H, those must also match the metals that hold the electrons in our DFT code. If that leaves no O or no metal, the most changed one is added, which is that within 4 Å whose 1s level the defect moves most, up or down. In, Ga and Zn count as bonded to O within 2.65, 2.35 and 2.5 Å, and to H within 2.45, 2.2 and 2.25, and H to O within 1.3.", "film's_making": "The film is modelled by 8 cubic, periodic and stoichiometric cells of 168 atoms, with no surface and no hydrogen of their own. A learned potential cooled each from a melt, at 10 K/ps from 1,900 to 700 K, at no pressure. r²SCAN relaxed the cells to zero pressure, though a cube keeps a shear stress of about 1 GPa, and aged them: it put a vacancy (neutral, and +2) or a proton at each O, or a hydride beside each metal atom, relaxed, undid that and relaxed again, and kept any form that was over 0.04 eV lower with no O–O or metal–metal bond. A wider search can still find lower ones. A sputtered or ALD film isn't made so, and its structure may differ.", "known_errors": "Against PySCF's r²SCAN with all electrons in 11 small molecules, the gradients at In, Ga and Zn were on average 10 to 12% too small with the usual potentials, and 2 to 4% with semicore ones, which free the next s and p shells. With either they were about 4% too small at O, and 3% too large at H. In four cells of amorphous InGaZnO₄, semicore potentials raised In's by 10%, Ga's by 9% and Zn's by 4%. No value here is corrected for that. In five defects' cells with the usual potentials, a cutoff of 600 eV or four k-points moved an element's in r²SCAN by under 1% on average. No larger cell was tried, and no second code has repeated a film.", "lab_check": "Against seven measured couplings of Zn, Ga and O in crystalline oxides and hydroxides, r²SCAN's median miss was 20%, which misses our bar of 15%, LAK's 20% and HSE06's 18%. r²SCAN's were 20 to 26% too small at three Ga, 43% at the one Zn, and up to 17% too large at three O. With semicore potentials, which we tried afterwards, its median miss was 18%. We found none at In or H, or in a film.", "series": "Quadrupole couplings: added H atoms in amorphous In–Ga–Zn oxide (In:Ga:Zn = 3:1:1)", "cell": {"name": "cell 2, site 106", "atoms_with_no_defect": "In42 Ga14 Zn14 O98", "side_Å": 12.91, "film's_density_g/cm³": 6.27}, "charge": "−1", "hydrogen_is": "a hydroxyl", "atoms_within_4_Å_of_the_defect_or_described_below,_by_their_numbers_in_this_cell,_xyz_in_Å": "H 168: 0.00 0.00 0.00; O 164: 0.58 0.69 -0.40; O 148: -1.11 -0.75 1.10; In 5: 0.86 -1.97 1.37; In 29: 0.25 2.41 0.98; In 19: -2.09 -1.64 -0.67; O 144: -0.60 -1.48 -2.25; In 35: 0.60 0.38 -2.69; Zn 63: -2.42 0.77 1.12; O 120: -2.70 0.52 -0.78; In 8: 2.87 0.57 -0.11; O 125: 2.37 -0.49 1.75; O 81: 2.26 -0.77 -2.00; In 21: 1.39 -2.65 -1.55; O 106: -0.69 3.31 -0.58; O 99: 2.19 2.65 0.09; O 71: -1.58 2.20 2.14; O 136: 0.88 1.68 2.98; O 127: 0.30 -1.26 3.32; In 13: -2.25 2.42 -1.62; O 165: -0.85 1.78 -3.10; Ga 46: 1.77 0.13 3.44; In 7: -2.01 -1.58 2.96", "about_this_form": ["Its H is bonded as at charge +1, and metals nearby trap the two further electrons. Except in Ga-rich films with no In, such forms nearly always lie over their site's form at +1 in HSE06, even with the Fermi level at the conduction edge.", "The film doesn't go back once this defect is undone, so its changes include a lasting rearrangement."], "nuclei": [{"nucleus": "²H of atom 168", "is": "a hydroxyl's H", "neighbours_(and_how_many_O_each_metal_has)": "nearest O at 0.981 and 1.73 Å; its O has In at 2.23 Å (6 O), In at 2.31 Å (6 O), In at 2.32 Å (7 O)", "C_Q_MHz": {"r²SCAN": 0.24, "LAK": 0.239, "HSE06": 0.242}, "η": {"r²SCAN": 0.01, "LAK": 0.01, "HSE06": 0.01}}, {"nucleus": "¹⁷O of atom 164", "is": "a hydroxyl's O", "neighbours_(and_how_many_O_each_metal_has)": "In at 2.23 Å (6 O), In at 2.31 Å (6 O), In at 2.32 Å (7 O); H at 0.981 Å", "from_the_defect_Å": 0.98, "in_the_perfect_film": "In at 2.20 Å (7 O), In at 2.21 Å (6 O), In at 2.22 Å (5 O), In at 2.51 Å (6 O)", "moved_from_there_Å": 0.42, "in_the_perfect_film_in_r²SCAN": {"C_Q_MHz": 1.31, "η": 0.46}, "C_Q_MHz": {"r²SCAN": -4.78, "LAK": -5.09, "HSE06": -4.76}, "η": {"r²SCAN": 0.47, "LAK": 0.41, "HSE06": 0.5}}, {"nucleus": "¹¹⁵In of atom 5", "is": "a metal with a share of the trapped electrons", "neighbours": "O at 2.14, 2.15, 2.31 and 2.33 Å; nearest metal In at 3.04 Å", "from_the_defect_Å": 2.55, "in_the_perfect_film": "O at 2.07, 2.10, 2.11, 2.11 and 2.22 Å; nearest metal Ga at 3.18 Å", "moved_from_there_Å": 0.78, "s_electrons_gained_in_r²SCAN": 0.18, "in_the_perfect_film_in_r²SCAN": {"C_Q_MHz": 157, "η": 0.44}, "C_Q_MHz": {"r²SCAN": -405, "LAK": -421, "HSE06": -428}, "η": {"r²SCAN": 0.32, "LAK": 0.3, "HSE06": 0.3}}, {"nucleus": "¹¹⁵In of atom 21", "is": "a metal with a share of the trapped electrons", "neighbours": "O at 2.12, 2.17, 2.19, 2.36 and 2.41 Å; nearest metal In at 3.04 Å", "from_the_defect_Å": 3.37, "in_the_perfect_film": "O at 2.12, 2.15, 2.20, 2.21, 2.24 and 2.32 Å; nearest metal Ga at 3.06 Å", "moved_from_there_Å": 0.25, "s_electrons_gained_in_r²SCAN": 0.05, "in_the_perfect_film_in_r²SCAN": {"C_Q_MHz": -199, "η": 0.72}, "C_Q_MHz": {"r²SCAN": -219, "LAK": -209, "HSE06": -228}, "η": {"r²SCAN": 0.24, "LAK": 0.34, "HSE06": 0.27}}], "other_atoms_within_4_Å": {"columns": "the atom (and its neighbours), its distance from the defect in Å, C_Q in MHz in the perfect film in r²SCAN, the same here in r²SCAN, LAK and HSE06, and η here in r²SCAN", "rows": ["O 148 (In3Zn) 1.73 2.45 -3.52 -3.39 -3.62 0.65", "In 29 (6 O) 2.61 193 214 214 225 0.34", "In 19 (6 O) 2.74 105 125 124 131 0.81", "O 144 (In4) 2.76 -1.80 2.01 1.82 2.15 0.23", "In 35 (6 O) 2.78 -288 -240 -240 -253 0.41", "Zn 63 (4 O) 2.78 22.0 30.8 31.2 31.0 0.18", "O 120 (In3Zn) 2.85 3.57 3.03 2.81 3.23 0.58", "In 8 (7 O) 2.93 160 141 140 148 0.36", "O 125 (In3Ga) 2.99 3.24 -2.14 -2.06 -2.21 0.82", "O 81 (In3Ga) 3.12 -1.43 2.10 2.04 2.15 0.53", "O 106 (In3) 3.43 4.93 5.02 4.55 5.33 0.30", "O 99 (In4) 3.44 2.94 3.30 3.18 3.40 0.09", "O 71 (In2Zn2) 3.45 -3.31 2.95 2.85 3.04 0.68", "O 136 (In2GaZn) 3.53 -2.29 2.33 2.21 2.47 0.89", "O 127 (In3Ga, was In2Zn2) 3.56 2.43 -2.10 -2.04 -2.13 0.13", "In 13 (6 O) 3.68 83 95 94 100 0.85", "O 165 (In2Ga) 3.68 -3.51 -3.36 -3.17 -3.53 0.92", "Ga 46 (5 O, was 4 O) 3.87 25.5 -14.3 -14.4 -14.9 0.38", "In 7 (6 O, was 4 O) 3.91 199 -130 129 136 1.00"]}, "run_times": ["r²SCAN ground state, with core levels and field gradients, in VASP, 2 runs (168 to 169 atoms): 664 to 700 s each on 16 vCPUs (AMD EPYC).", "LAK ground state, with core levels and field gradients, in VASP (169 atoms): 987 s on 16 vCPUs (AMD EPYC).", "HSE06 ground state, with core levels and field gradients, in VASP (169 atoms): 3,449 s on 16 vCPUs (AMD EPYC)."]}